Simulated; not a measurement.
{"material": "amorphous HfSiO₄", "defect": "Ni in place of Si", "method": "These results are calculated by density functional theory, in the hybrid HSE06 unless a key names another functional. The film is modelled by 6 periodic cells, with no surface, which were chosen from 8 for a low energy, a wide gap and few dangling bonds. First the learned potential PET-MAD-S 1.6 quenched them from the melt at about 70 K/ps, with springs to keep hot anions from pairing. r²SCAN then aged each by keeping whichever of over 100 local disturbances lowered it, and r²SCAN+rVV10 relaxed it to zero stress. Plain r²SCAN then relaxed its atoms once more. Each site is a random Si atom of a cell. The film only relaxes about the defect, and isn't melted or annealed with it, so an impurity that was there during growth may be bonded otherwise. Our plane-wave PAW DFT code relaxed each charge at fixed volume and spin, first in r²SCAN (500 eV) from distorted starts and from the neighbouring charges' structures, and then in HSE06 (450 eV) from the best of those, at Γ. Spin–orbit coupling and zero-point motion are left out. Charged cells have Kumagai and Oba's correction, and vertical levels that of Gake et al., both in our own code, with the film's dielectric constants from perturbation theory in r²SCAN, at Γ in one to three of its cells.", "known_error": "In our tests, mostly on vacancies, H and main-group guests in oxides and nitrides, a site's thermodynamic level in HSE06 moved by 0.05 eV in VASP at the same structures (root mean square), by 0.2 in a cell four times as large, and by 0.2 with 60% more starts, which moved a mean of six sites by 0.1. Most hardly moved, and a few by 1 eV or more. Those starts moved HSE06's vertical levels by 0.4 eV, and formation energies in both HSE06 and r²SCAN by 0.2, apart from two sites in Si₃N₄. Where we compared them, HSE06's gaps of such cells lay from about 1.5 eV under measured ones (SiO₂ and AlN) to about 1 over (Nb₂O₅), so whether a level near an edge is in a real film's gap isn't settled.", "check_against_measurements": "In HSE06, eleven vertical levels in amorphous oxides were 0.9 eV from measured absorption, photoemission and detrapping energies (root mean square), which misses our bar of 0.6, though an absorption also has the attraction that these leave out. The error in a change was 1.2 eV, against 2.1 for predicting none. HSE06's thermodynamic levels in two silicate glasses failed against redox potentials in melts: under 80% of pairs were in order, and changes were worse than predicting none. A melt compensates each charge and these cells don't, and the errors follow the defect's charge, by about 1 eV for each unit.", "warnings": [], "definitions": "A level is the Fermi level at which two relaxed charges are equal in energy, whatever barrier lies between them. A vertical level keeps the atoms of its first charge, and has no attraction between electron and hole. Each method's edges are its own highest filled and lowest empty levels of the same cell with nothing added. They can be tail states, and they and the film's own traps can lie on the miscoordinated atoms that a fast quench leaves. U is the level at which a charge gains an electron less that at which it loses one. It is given only at sites where every carrier is on or beside the defect, and the spin on the Ni changes in both steps with no bond between anions made or broken, so its mean needn't be the difference of the mean levels. A carrier counts as spread if under about half of it lies in a sphere of 15 atoms' volume. So small a cell can't hold a shallow, hydrogen-like state. A state with no unpaired electron is spin-restricted. Each method has its own state of each charge, which is the lowest that it found, except that one with a spread carrier has to be 0.7 eV lower to count, and one with a carrier trapped elsewhere 0.5 eV. Charges that weren't tried can be lower, as the film itself can trap further carriers. A bond is any contact within 0.45 Å of the covalent radii's sum that no third atom bridges at over 80°. Formation energies have the Fermi level at the method's own valence edge, and exchange atoms with fcc Ni and Si. They leave out what the glass itself gained, where undoing the defect shows a gain. If the Ni held all the change, its formal valence would be the charge plus 4. An atom's spin or share is that in its Voronoi cell.", "charges_tried": ["+1", "0", "−1", "−2", "−3"], "site": "5 of 6", "place_angstrom": [5.5, 5.56, 2.29], "bonds_of_the_Si_that_was_there_in_r2scan": "O at 1.61, O at 1.61, O at 1.62, O at 1.62 Å", "the_host_cells_atoms_by_number_of_bonds_in_r2scan": {"Hf": {"5": 5, "6": 9, "7": 4}, "O": {"2": 40, "3": 29, "4": 3}, "Si": {"4": 18}}, "structure_before_relaxing_made_from_the_r2scan_host": {"lattice_angstrom": [[11.917, 0.089, -0.048], [0.1, 10.959, -0.023], [-0.044, -0.022, 11.707]], "positions_angstrom": {"Hf1": [8.77, 1.28, 11.3], "Hf2": [3.52, 7.93, 1.06], "Hf3": [5.63, 10.28, 0.23], "Hf4": [7.26, 10.35, 9.0], "Hf5": [11.68, 1.98, 4.82], "Hf6": [3.83, 9.63, 4.35], "Hf7": [6.43, 8.06, 6.2], "Hf8": [4.87, 8.41, 9.19], "Hf9": [7.52, 6.52, 8.94], "Hf10": [10.15, 3.34, 2.2], "Hf11": [7.11, 8.44, 2.9], "Hf12": [7.24, 3.29, 9.19], "Hf13": [11.33, 5.19, 5.19], "Hf14": [0.29, 3.2, 10.49], "Hf15": [1.76, 10.79, 9.39], "Hf16": [8.92, 8.49, 11.28], "Hf17": [0.06, 0.48, 0.44], "Hf18": [10.35, 4.05, 7.98], "O19": [3.36, 3.97, 8.41], "O20": [3.06, 6.53, 9.05], "O21": [10.43, 0.71, 10.25], "O22": [10.52, 1.32, 3.08], "O23": [12.01, 10.23, 8.63], "O24": [5.75, 6.94, 8.07], "O25": [9.33, 9.65, 9.22], "O26": [10.73, 4.71, 10.14], "O27": [1.11, 6.04, 4.98], "O28": [8.04, 8.33, 4.79], "O29": [8.25, 10.84, 2.82], "O30": [1.53, 7.56, 7.08], "O31": [10.36, 8.79, 5.96], "O32": [9.82, 6.41, 4.9], "O33": [5.85, 2.89, 10.71], "O34": [8.52, 4.91, 8.46], "O35": [10.9, 3.3, 6.06], "O36": [6.68, 6.6, 2.67], "O37": [0.69, 7.6, 9.62], "O38": [2.1, 0.93, 7.92], "O39": [6.04, 6.36, 5.38], "O40": [10.88, 8.17, 11.49], "O41": [10.05, 0.55, 7.5], "O42": [5.52, 9.01, 1.8], "O43": [1.62, 1.9, 5.44], "O44": [7.21, 8.32, 9.88], "O45": [6.12, 0.85, 1.35], "O46": [4.07, 4.96, 10.86], "O47": [11.17, 2.48, 0.46], "O48": [8.79, 6.39, 10.75], "O49": [5.72, 9.12, 4.58], "O50": [7.51, 0.25, 7.24], "O51": [1.34, 0.48, 1.91], "O52": [11.59, 3.72, 3.56], "O53": [8.39, 8.41, 1.4], "O54": [8.7, 1.75, 5.4], "O55": [8.72, 2.66, 7.79], "O56": [5.89, 9.38, 7.68], "O57": [8.45, 2.06, 1.49], "O58": [3.17, 10.62, 5.87], "O59": [5.26, 4.59, 3.55], "O60": [1.71, 7.49, 0.34], "O61": [3.64, 10.64, 0.53], "O62": [10.53, 9.63, 3.43], "O63": [11.61, 11.06, 5.31], "O64": [3.98, 2.03, 6.62], "O65": [7.8, 10.4, 11.31], "O66": [11.17, 5.58, 7.12], "O67": [5.84, 3.29, 7.88], "O68": [8.3, 7.44, 7.07], "O69": [1.64, 4.57, 10.28], "O70": [4.63, 8.21, 11.17], "O71": [11.74, 2.81, 8.69], "O72": [3.7, 0.37, 3.22], "O73": [0.91, 9.76, 11.18], "O74": [3.19, 7.84, 5.03], "O75": [5.96, 4.7, 0.99], "O76": [5.39, 10.35, 9.91], "O77": [4.39, 4.5, 6.05], "O78": [10.21, 10.81, 1.0], "O79": [7.63, 1.3, 9.68], "O80": [8.87, 3.71, 3.67], "O81": [2.84, 9.01, 8.9], "O82": [6.82, 2.05, 3.62], "O83": [2.78, 9.19, 2.49], "O84": [6.51, 5.19, 10.09], "O85": [8.66, 3.46, 10.85], "O86": [9.91, 4.9, 1.0], "O87": [6.94, 3.88, 5.46], "O88": [0.75, 8.63, 4.77], "O89": [1.23, 1.33, 10.74], "O90": [4.13, 6.35, 1.94], "Si91": [8.7, 1.27, 6.96], "Si92": [7.29, 1.24, 2.34], "Si93": [7.84, 2.89, 4.58], "Si94": [0.51, 8.15, 11.15], "Si95": [2.66, 1.13, 6.41], "Si96": [5.55, 4.38, 11.16], "Si97": [5.65, 4.84, 5.11], "Si98": [10.5, 10.73, 8.84], "Si99": [9.23, 7.66, 5.71], "Si100": [9.9, 10.86, 2.62], "Si101": [9.46, 4.92, 11.15], "Si102": [11.31, 9.56, 4.89], "Si103": [1.93, 7.63, 8.61], "Si104": [4.38, 3.44, 7.26], "Si105": [2.92, 10.8, 1.99], "Si106": [3.04, 4.97, 9.63], "Si107": [1.69, 7.47, 5.45], "Ni108": [5.5, 5.56, 2.29]}}, "gap_in_hse06_ev": 5.92, "gap_in_r2scan_ev": 4.71, "levels": [{"charges": "+1/0", "above_valence_edge_in_hse06_ev": 0.46, "below_conduction_edge_in_hse06_ev": 5.46, "above_valence_edge_in_r2scan_ev": 0.19, "notes_on_hse06": ["Here the spin changes on the atoms beside the Ni, and hardly on the Ni itself."]}, {"charges": "0/−1", "above_valence_edge_in_hse06_ev": 1.61, "below_conduction_edge_in_hse06_ev": 4.31, "above_valence_edge_in_r2scan_ev": 1.1, "notes_on_hse06": ["Here the spin changes on the atoms beside the Ni, and hardly on the Ni itself."]}, {"charges": "−1/−2", "above_valence_edge_in_hse06_ev": 3.41, "below_conduction_edge_in_hse06_ev": 2.51, "above_valence_edge_in_r2scan_ev": 2.88}, {"charges": "−2/−3", "above_valence_edge_in_hse06_ev": 5.26, "below_conduction_edge_in_hse06_ev": 0.66, "above_valence_edge_in_r2scan_ev": 4.28, "notes_on_hse06": ["Here a carrier lies mainly on the film's atoms beyond the defect's first neighbours at charge −3, in a trap that the film has anyway or that the defect made."]}], "vertical_levels": [{"from_charge": "+1", "to_charge": "0", "above_valence_edge_in_hse06_ev": 1.37, "below_conduction_edge_in_hse06_ev": 4.55}, {"from_charge": "0", "to_charge": "−1", "above_valence_edge_in_hse06_ev": 3.15, "below_conduction_edge_in_hse06_ev": 2.77}, {"from_charge": "−1", "to_charge": "0", "above_valence_edge_in_hse06_ev": 0.49, "below_conduction_edge_in_hse06_ev": 5.43}, {"from_charge": "−1", "to_charge": "−2", "above_valence_edge_in_hse06_ev": 5.21, "below_conduction_edge_in_hse06_ev": 0.71}, {"from_charge": "−2", "to_charge": "−1", "above_valence_edge_in_hse06_ev": 1.86, "below_conduction_edge_in_hse06_ev": 4.06}], "states_in_hse06": [{"charge": "+1", "unpaired_electrons": 5, "carriers": "on or beside the defect", "lowest_of_the_charges_tried_at_fermi_levels": "below 0.46 eV", "formation_energy_in_r2scan_ev": 8.84, "correction_included_in_hse06_ev": 0.2, "bonds_of_the_added_Ni": "O at 1.71, O at 1.76, O at 1.77, O at 1.84 Å", "atoms_with_most_spin": [{"atom": "Ni108", "spin": 2.22}, {"atom": "O36", "spin": 1.01, "from_the_added_atom_angstrom": 1.8, "bonds": "Ni at 1.84, Hf at 2.10 Å"}, {"atom": "O90", "spin": 0.61, "from_the_added_atom_angstrom": 1.7, "bonds": "Ni at 1.71, Hf at 1.98 Å"}, {"atom": "O59", "spin": 0.41, "from_the_added_atom_angstrom": 1.8, "bonds": "Si at 1.63, Ni at 1.77 Å"}], "other_minima": [{"uncorrected_energy_over_this_in_hse06_ev": -0.42, "unpaired_electrons": 3, "carriers": "some trapped elsewhere in the film"}, {"uncorrected_energy_over_this_in_hse06_ev": -0.4, "unpaired_electrons": 5, "carriers": "some trapped elsewhere in the film"}, {"uncorrected_energy_over_this_in_hse06_ev": 0.12, "unpaired_electrons": 1}, {"uncorrected_energy_over_this_in_hse06_ev": 0.18, "unpaired_electrons": 3}, {"uncorrected_energy_over_this_in_hse06_ev": 0.35, "unpaired_electrons": 1}], "unpaired_electrons_tried_in_either_method": [1, 3, 5], "starts": {"HSE06": 9, "r²SCAN": 23}, "largest_force_ev_per_angstrom": 0.034, "relaxed_positions_of_atoms_that_moved_over_0.15_angstrom": {"Hf2": [3.45, 8.09, 1.03], "Hf11": [7.17, 8.67, 2.96], "O36": [6.77, 6.61, 2.95], "O39": [6.09, 6.38, 5.16], "O59": [5.1, 4.43, 3.65], "O61": [3.62, 10.46, 0.57], "O64": [3.89, 2.18, 6.56], "O75": [6.19, 4.8, 0.92], "O77": [4.5, 4.66, 6.22], "O90": [4.03, 6.51, 2.07]}}, {"charge": "0", "unpaired_electrons": 4, "carriers": "on or beside the defect", "lowest_of_the_charges_tried_at_fermi_levels": "above 0.46 eV and below 1.61 eV", "formation_energy_in_r2scan_ev": 9.03, "bonds_of_the_added_Ni": "O at 1.77, O at 1.77, O at 1.79, O at 1.90 Å", "atoms_with_most_spin": [{"atom": "Ni108", "spin": 2.16}, {"atom": "O36", "spin": 0.92, "from_the_added_atom_angstrom": 1.9, "bonds": "Ni at 1.90, Hf at 2.04 Å"}, {"atom": "O59", "spin": 0.26, "from_the_added_atom_angstrom": 1.8, "bonds": "Si at 1.60, Ni at 1.77 Å"}, {"atom": "O90", "spin": 0.23, "from_the_added_atom_angstrom": 1.8, "bonds": "Ni at 1.77, Hf at 1.86 Å"}], "other_minima": [{"uncorrected_energy_over_this_in_hse06_ev": 0.37, "unpaired_electrons": 2}], "unpaired_electrons_tried_in_either_method": [0, 2, 4], "starts": {"HSE06": 2, "r²SCAN": 15}, "largest_force_ev_per_angstrom": 0.024, "relaxed_positions_of_atoms_that_moved_over_0.15_angstrom": {"Hf11": [7.13, 8.61, 2.94], "O36": [6.8, 6.61, 2.94], "O39": [6.11, 6.39, 5.22], "O59": [5.15, 4.38, 3.72], "O64": [3.85, 2.19, 6.51], "O67": [5.82, 3.02, 7.91], "O75": [6.25, 4.92, 0.86], "O77": [4.57, 4.66, 6.3], "O84": [6.44, 5.17, 9.92], "O90": [3.95, 6.44, 2.04]}}, {"charge": "−1", "unpaired_electrons": 3, "carriers": "on or beside the defect", "lowest_of_the_charges_tried_at_fermi_levels": "above 1.61 eV and below 3.41 eV", "formation_energy_in_r2scan_ev": 10.13, "correction_included_in_hse06_ev": 0.16, "bonds_of_the_added_Ni": "O at 1.78, O at 1.80, O at 1.80, O at 1.81 Å", "atoms_with_most_spin": [{"atom": "Ni108", "spin": 2.18}, {"atom": "O59", "spin": 0.22, "from_the_added_atom_angstrom": 1.8, "bonds": "Si at 1.59, Ni at 1.78 Å"}, {"atom": "O90", "spin": 0.17, "from_the_added_atom_angstrom": 1.8, "bonds": "Ni at 1.80, Hf at 1.84 Å"}, {"atom": "O36", "spin": 0.17, "from_the_added_atom_angstrom": 1.8, "bonds": "Ni at 1.81, Hf at 1.83 Å"}], "other_minima": [{"uncorrected_energy_over_this_in_hse06_ev": 0.62, "unpaired_electrons": 1}], "unpaired_electrons_tried_in_either_method": [1, 3], "starts": {"HSE06": 2, "r²SCAN": 18}, "largest_force_ev_per_angstrom": 0.019, "relaxed_positions_of_atoms_that_moved_over_0.15_angstrom": {"O19": [3.39, 3.85, 8.53], "O59": [5.1, 4.41, 3.76], "O67": [5.84, 3.06, 7.88], "O75": [6.17, 4.63, 0.91], "O77": [4.46, 4.56, 6.28], "O90": [3.93, 6.36, 1.97]}}, {"charge": "−2", "unpaired_electrons": 2, "carriers": "on or beside the defect", "lowest_of_the_charges_tried_at_fermi_levels": "above 3.41 eV and below 5.26 eV", "formation_energy_in_r2scan_ev": 13.01, "correction_included_in_hse06_ev": 0.54, "bonds_of_the_added_Ni": "O at 1.82, O at 1.89, O at 1.98, O at 2.01 Å", "atoms_with_most_spin": [{"atom": "Ni108", "spin": 1.75}], "unpaired_electrons_tried_in_either_method": [0, 2], "starts": {"HSE06": 1, "r²SCAN": 18}, "largest_force_ev_per_angstrom": 0.025, "relaxed_positions_of_atoms_that_moved_over_0.15_angstrom": {"Hf1": [8.64, 1.25, 11.4], "Hf2": [3.49, 7.53, 0.92], "Hf3": [5.63, 10.44, 0.23], "Hf5": [11.82, 1.94, 4.88], "Hf6": [3.76, 9.11, 3.94], "Hf10": [10.36, 3.35, 2.23], "Hf11": [7.14, 8.29, 2.85], "Hf12": [7.07, 3.4, 9.43], "Hf13": [11.14, 5.12, 5.2], "Hf15": [1.82, 10.6, 9.32], "O19": [3.16, 3.49, 8.26], "O20": [2.18, 5.97, 8.25], "O22": [10.67, 1.35, 3.13], "O27": [0.88, 6.03, 5.13], "O29": [8.35, 11.02, 2.86], "O30": [1.1, 7.92, 7.0], "O33": [5.48, 3.41, 10.86], "O34": [8.42, 4.86, 8.58], "O36": [6.81, 6.52, 2.52], "O38": [2.35, 0.46, 7.77], "O42": [5.79, 9.29, 1.75], "O43": [1.75, 1.67, 5.44], "O45": [6.54, 1.09, 1.08], "O46": [4.06, 5.53, 9.81], "O47": [11.41, 2.48, 0.51], "O49": [5.64, 8.9, 4.48], "O52": [11.76, 3.7, 3.63], "O53": [8.55, 8.43, 1.43], "O55": [8.65, 2.65, 7.94], "O57": [8.69, 2.21, 1.56], "O58": [3.27, 10.3, 5.54], "O59": [5.15, 4.35, 3.76], "O60": [1.6, 7.2, 0.3], "O61": [3.81, 11.18, 0.45], "O64": [4.14, 1.73, 6.46], "O66": [10.82, 5.56, 7.1], "O67": [5.75, 3.01, 8.07], "O69": [1.84, 4.31, 10.35], "O70": [4.55, 8.43, 11.22], "O72": [3.69, 0.11, 3.17], "O73": [1.08, 9.65, 11.18], "O74": [3.04, 7.67, 5.2], "O75": [4.65, 5.75, 0.53], "O77": [4.51, 4.36, 6.27], "O79": [7.39, 1.39, 9.87], "O80": [9.12, 3.76, 3.8], "O81": [2.84, 8.61, 8.87], "O82": [6.95, 2.24, 3.57], "O83": [2.77, 9.22, 1.91], "O84": [6.53, 5.47, 10.2], "O87": [7.06, 3.94, 5.55], "O88": [0.7, 8.58, 4.53], "O89": [1.2, 1.19, 10.56], "O90": [4.0, 7.23, 2.74], "Si92": [7.46, 1.4, 2.33], "Si93": [7.95, 3.0, 4.61], "Si95": [2.86, 0.75, 6.22], "Si96": [5.15, 4.97, 10.92], "Si103": [1.67, 7.48, 8.42], "Si104": [4.39, 3.11, 7.25], "Si105": [2.98, 10.85, 1.81], "Si106": [2.8, 4.78, 9.15], "Si107": [1.5, 7.48, 5.47], "Ni108": [5.14, 5.63, 2.48]}}, {"charge": "−3", "unpaired_electrons": 3, "carriers": "some trapped elsewhere in the film", "lowest_of_the_charges_tried_at_fermi_levels": "above 5.26 eV", "formation_energy_in_r2scan_ev": 17.29, "correction_included_in_hse06_ev": 1.06, "bonds_of_the_added_Ni": "O at 1.82, O at 1.90, O at 1.96, O at 2.02 Å", "atoms_with_most_spin": [{"atom": "Ni108", "spin": 1.74}, {"atom": "Hf15", "spin": 0.35, "from_the_added_atom_angstrom": 7.7, "bonds": "O at 1.89, O at 2.00, O at 2.07, O at 2.20, O at 2.34 Å"}, {"atom": "Hf8", "spin": 0.32, "from_the_added_atom_angstrom": 5.9, "bonds": "O at 2.01, O at 2.09, O at 2.11, O at 2.12, O at 2.13, O at 2.77 Å"}], "other_minima": [{"uncorrected_energy_over_this_in_hse06_ev": 0.03, "unpaired_electrons": 1}, {"uncorrected_energy_over_this_in_hse06_ev": 0.8, "unpaired_electrons": 1, "carriers": "on or beside the defect"}], "unpaired_electrons_tried_in_either_method": [1, 3], "starts": {"HSE06": 4, "r²SCAN": 27}, "largest_force_ev_per_angstrom": 0.038, "relaxed_positions_of_atoms_that_moved_over_0.15_angstrom": {"Hf1": [8.93, 1.36, 11.37], "Hf2": [3.45, 7.47, 0.9], "Hf3": [5.47, 10.49, 0.35], "Hf4": [7.34, 10.45, 9.12], "Hf5": [11.85, 1.92, 4.84], "Hf6": [3.67, 9.03, 3.95], "Hf8": [4.73, 8.69, 9.23], "Hf9": [7.52, 6.7, 8.96], "Hf10": [10.34, 3.25, 2.17], "Hf12": [7.14, 3.43, 9.47], "Hf13": [10.95, 5.05, 5.06], "Hf14": [0.28, 2.85, 10.46], "Hf15": [1.97, 10.49, 9.19], "Hf16": [8.98, 8.6, 11.38], "Hf17": [0.01, -0.1, 0.1], "O19": [3.2, 3.29, 8.3], "O20": [2.01, 5.66, 8.33], "O23": [12.02, 10.04, 8.64], "O24": [5.72, 7.13, 8.17], "O27": [0.73, 5.92, 4.9], "O28": [7.93, 8.47, 4.88], "O29": [8.28, 11.0, 2.87], "O30": [0.95, 7.57, 6.95], "O32": [9.62, 6.5, 4.78], "O33": [5.59, 3.4, 10.92], "O34": [8.42, 4.95, 8.63], "O36": [6.81, 6.52, 2.62], "O37": [0.46, 7.33, 9.59], "O38": [2.25, 0.53, 7.65], "O39": [5.98, 6.33, 5.59], "O40": [11.11, 8.7, 11.51], "O42": [5.7, 9.21, 1.78], "O43": [1.81, 1.63, 5.3], "O44": [7.36, 8.4, 10.04], "O45": [6.24, 1.05, 1.33], "O46": [4.0, 5.33, 9.86], "O47": [11.08, 2.26, 0.37], "O48": [9.06, 6.48, 10.82], "O49": [5.55, 8.86, 4.51], "O50": [7.57, 0.38, 7.4], "O51": [1.11, 0.3, 1.65], "O52": [11.76, 3.6, 3.52], "O55": [8.76, 2.71, 7.94], "O56": [5.98, 9.5, 7.77], "O57": [8.57, 2.18, 1.55], "O58": [3.31, 10.22, 5.6], "O59": [5.14, 4.4, 3.86], "O60": [1.56, 7.03, 0.28], "O61": [3.64, 11.15, 0.53], "O64": [4.19, 1.68, 6.42], "O65": [8.05, 10.49, 11.3], "O66": [10.75, 5.57, 6.96], "O67": [5.82, 2.9, 8.14], "O69": [1.85, 3.98, 10.44], "O70": [4.43, 8.45, 11.2], "O72": [3.36, 0.03, 3.22], "O73": [1.41, 9.43, 11.03], "O74": [2.9, 7.57, 5.14], "O75": [4.67, 5.72, 0.55], "O76": [5.53, 10.47, 10.05], "O77": [4.59, 4.31, 6.39], "O79": [7.58, 1.47, 9.91], "O80": [9.19, 3.81, 3.84], "O81": [2.71, 8.31, 8.73], "O82": [7.0, 2.28, 3.62], "O83": [2.65, 9.08, 1.91], "O84": [6.51, 5.5, 10.23], "O85": [8.66, 3.59, 10.98], "O86": [10.18, 4.86, 1.01], "O87": [7.13, 4.0, 5.58], "O88": [0.6, 8.52, 4.55], "O89": [1.16, 0.97, 10.51], "O90": [3.96, 7.16, 2.73], "Si92": [7.38, 1.38, 2.37], "Si93": [8.0, 3.03, 4.65], "Si94": [0.63, 7.98, 11.07], "Si95": [2.88, 0.73, 6.15], "Si96": [5.15, 4.93, 10.94], "Si97": [5.68, 4.78, 5.29], "Si101": [9.6, 4.96, 11.18], "Si103": [1.54, 7.2, 8.38], "Si104": [4.46, 3.0, 7.3], "Si105": [2.74, 10.72, 1.81], "Si106": [2.76, 4.54, 9.22], "Si107": [1.35, 7.33, 5.39], "Ni108": [5.15, 5.62, 2.52]}}]}